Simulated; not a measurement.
{"formula": "Cs3TlIn2I6", "space_group": "C2/m", "property": "orbital make-up of the electronic states", "method": {"name": "r²SCAN+rVV10, with Löwdin's projections of the states", "program": "our DFT code", "known_error": "In our tests on 61 crystals, our DFT code and VASP agreed within 0.05 eV on a centre and 1 point on a share nine times in ten, but another choice of orbitals often changes a share by 10 to 60% of itself, and typically moves a centre by 0.1 eV, or by 0.3 for an early metal's d and 0.7 for a metal's p."}, "notes": ["Our DFT code projects the states on free atoms' orbitals, made orthogonal by Löwdin's method, and our own script averages over energy, so counts and shares are approximate.", "A shell's centre is the mean energy of the middle 80% of its filled states, over all its element's atoms, and its marks are the means around their 10% and 90% points. Its count includes its share of the bonds, so a formally empty shell has one too.", "Energies are from the valence-band top, and states are counted down to −17 eV. A shell may have gaps between its marks, so its centre is a mean and needn't be a level. Weight in a distant band can pull a mark far out, and the centre too.", "The shares of the highest filled and the lowest empty state are means over any states that are degenerate with them. Those within 0.3 eV can differ, since a flatter band nearby can outweigh that state.", "The rest of the states lies in shells that aren't named, such as most elements' outer s, or in no orbital, as between the atoms. Most metals' empty p shells aren't projected on, so their neighbours' counts and shares take in part of that weight.", "The empty d shell of Cs isn't projected on, so the other atoms' shares take in part of that weight.", "These states are calculated without spin–orbit coupling, which would split Cs 5p, I 5p, In 5p and Tl 6p.", "The remaining notes are on the crystal's structure and ground state.", "Without spin–orbit coupling, the gap in r²SCAN+rVV10 of a halide of Tl or Pb is typically about 10% too narrow.", "With spin–orbit coupling a gap in r²SCAN+rVV10 is usually too narrow, so it needn't be nearer the real one than the gap without."], "values": {"filled_shells": {"Cs 5p": {"electrons_per_atom": 6.0, "centre_eV": -7.99, "lower_mark_eV": -8.1, "upper_mark_eV": -7.9}, "Tl 6s": {"electrons_per_atom": 2.0, "centre_eV": -4.19, "lower_mark_eV": -4.8, "upper_mark_eV": -0.7}, "Tl 6p": {"electrons_per_atom": 0.9, "centre_eV": null, "lower_mark_eV": null, "upper_mark_eV": -1.6}, "In 5s": {"electrons_per_atom": 2.0, "centre_eV": -2.49, "lower_mark_eV": -3.9, "upper_mark_eV": -0.1}, "In 5p": {"electrons_per_atom": 0.9, "centre_eV": null, "lower_mark_eV": null, "upper_mark_eV": -1.6}, "I 5p": {"electrons_per_atom": 5.5, "centre_eV": -1.58, "lower_mark_eV": -2.7, "upper_mark_eV": -0.7}}, "shares_within_0.3_eV_of_the_valence_band_top_percent": {"I 5p": 59, "In 5s": 37, "the rest": 4}, "shares_within_0.3_eV_of_the_conduction_band_bottom_percent": {"In 5p": 51, "Tl 6p": 23, "I 5p": 2, "the rest": 24}, "shares_of_the_highest_filled_state_percent": {"I 5p": 60, "In 5s": 37, "the rest": 3}, "shares_of_the_lowest_empty_state_percent": {"In 5p": 47, "Tl 6p": 22, "the rest": 30}}, "structure": {"cell": {"a": 8.907, "b": 15.429, "c": 8.983, "beta": 109.3}, "sites": [["Cs", "2a", 0, 0, 0], ["Cs", "4g", 0, 0.3336, 0], ["Tl", "2d", 0, 0.5, 0.5], ["In", "4h", 0, 0.1668, 0.5], ["I", "4i", 0.2395, 0, 0.7217], ["I", "8j", 0.2412, 0.3328, 0.722]], "relaxed_in": "r²SCAN+rVV10", "starting_structure": "a calculated one from the Alexandria database"}, "ground_state": {"method": "r²SCAN+rVV10", "program": "our DFT code", "energy_above_hull_meV_per_atom": 63, "magnetic_order": "none"}, "notes_on_the_results": {"notes": ["Part of Tl 6p lies far down, among the s bands, which pull its lower mark down to −11.8 eV, and can pull its centre too, which comes out at −3.28 eV, so neither is given as a value.", "Part of In 5p lies far down, among the s bands, which pull its lower mark down to −11.8 eV, and can pull its centre too, which comes out at −3.13 eV, so neither is given as a value.", "The highest energy at which Cs 5p holds most of the states is −7.82 eV, and the next band begins 3.00 eV above that."]}, "run_times": {"this_property": ["Our DFT code, r²SCAN+rVV10 single point with density of states (12 atoms, 48 k-points, 448-point k-mesh for the density of states): 56 s on 16 vCPUs (Intel Xeon)."]}}